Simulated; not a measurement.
{"formula": "CaEu(CN2)Br2", "space_group": "Cm", "property": "magnetic ground state among collinear orders", "method": {"name": "r²SCAN", "program": "dft", "known_error": "On compounds whose moments are Eu's in our tests, it told rightly whether a magnet has a net moment or is an antiferromagnet in 40 of 65, gave a net moment to 25 of the 51 antiferromagnets, and gave moments to all 6 that have no magnetic order. Its competing phases and elements may have used any of our builds. Put on one zero, their energies agreed within 0.13 meV per atom in nine of ten, but about one magnetic run in fifty ended in another state."}, "notes": ["The moments are spins alone, and a site's is that within a sphere whose radius is about 0.4 of its atom's shortest bond.", "r²SCAN can make the volume of a compound of divalent Eu 5% too small.", "r²SCAN puts europium's filled 4f states too high, so the real gap may be much wider than r²SCAN's."], "caution": "Some of these results are doubtful; see the notes after them.", "values": {"magnetic_order": "ferromagnetic", "kind_of_order_is_decided_in_this_method": false, "net_moment_μB_per_formula_unit": 7.0, "magnetisation_T": 0.55, "site_moments_μB": {"Eu": 6.78}, "list_of_orders": [{"order": "parallel spins", "energy_meV_per_magnetic_atom": 0}, {"order": "spins opposed in none of the Eu–Eu pairs at 4.16 Å, none at 5.29 Å and all at 7.41 Å", "energy_meV_per_magnetic_atom": 0.3}, {"order": "spins opposed in none of the Eu–Eu pairs at 4.16 Å, half at 5.29 Å and none at 7.41 Å", "energy_meV_per_magnetic_atom": 1.5}, {"order": "spins opposed in none of the Eu–Eu pairs at 4.16 Å, all at 5.29 Å and none at 7.41 Å", "energy_meV_per_magnetic_atom": 2.9}, {"order": "spins opposed in all of the Eu–Eu pairs at 4.16 Å, half at 5.29 Å and none at 7.41 Å", "energy_meV_per_magnetic_atom": 5.1}]}, "structure": {"cell": {"a": 9.731, "b": 4.164, "c": 7.41, "beta": 97.51}, "sites": [["Ca", "2a", 0, 0, 0], ["Eu", "2a", 0.3673, 0, 0.5746], ["C", "2a", 0.686, 0, 0.7989], ["N", "2a", 0.5696, 0, 0.8469], ["N", "2a", 0.8025, 0, 0.7514], ["Br", "2a", 0.0585, 0, 0.434], ["Br", "2a", 0.3134, 0, 0.1347]], "relaxed_in": "r²SCAN", "starting_structure": "a calculated one from the Open Quantum Materials Database"}, "ground_state": {"method": "r²SCAN", "program": "dft", "energy_above_hull_meV_per_atom": 14}, "notes_on_the_results": {"notes": ["By their coarse meshes of k-points, the list's energies can be several meV off.", "The magnetic order is undecided, since the lowest states are too close to rank with confidence. One of them has opposed spins and no net moment, and the values are for another.", "This is the lowest state found from seven collinear starts. The list's distances and energies, per Eu, are from rougher runs with fewer k-points, on the structure relaxed from parallel spins. With the full k-points, and relaxed only where that promised a gain, the best other state lies 0.3 meV per Eu higher. The gap depends on the order: in r²SCAN and on the same k-points, another state, with opposed spins and no net moment, has a gap that is 0.08 eV wider. The list leaves out further states, from +3.1 up."]}}